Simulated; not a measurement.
{"film": "amorphous In–Ga–Zn oxide (In:Ga:Zn = 1:2:1)", "defect": "one H in an oxygen vacancy", "method": "Plane-wave PAW DFT in VASP 6.6.1, with the potentials In_d, Ga_d_GW, Zn, O and H, at 450 eV, in a periodic amorphous cell of about 72 metal atoms, made self-consistent at the one k-point (¼, ¼, ¼). Each run begins with a rough one in PBEsol, which in a charged cell gives a BRMIX warning, as it starts from neutral atoms. Every run is a single point at a structure that r²SCAN relaxed in our DFT code, in a cell that a learned potential had quenched. A defect's structure is a minimum from a search about one site. It needn't be the lowest there, nor its charge the stable one. The cell has one defect for about 100 O, and a uniform background cancels any charge. Its O are matched to the perfect film's by the least movement, which also names any vacant site, and a distance from the defect is from the nearest of that site and its H. r²SCAN and LAK are meta-GGAs, and HSE06 is a screened hybrid. A shift is a core electron's binding energy, as XPS sees it, less its element's mean in the perfect cell. An initial-state shift has no hole, and is that of the depth of r²SCAN's 1s level, for the metals too. A shift with the hole comes from the cost in total energy of taking an electron from one atom's O 1s, In 3d, Ga 2p or Zn 2p shell and out of the cell, while the valence electrons relax, without spin, and the atoms and the other core electrons are held. That cost less the 1s level's depth is set against its mean over eight O, or two atoms of that metal, drawn at random from the perfect cell, and the difference is added to the initial-state shift. A defect's cell is aligned with the perfect one on the levels of the half of the atoms that lie furthest from the defect. The atoms described are any hydroxyl's O, the nearest metal to any H on metal and, where electrons are trapped, the nearby metal or pair of metals whose spheres gain most s electrons in r²SCAN. Beside an H, those must also match the metals that hold the electrons in our DFT code. If that leaves no O or no metal, the most changed one is added, which is that within 4 Å whose 1s level the defect moves most, up or down. In, Ga and Zn count as bonded to O within 2.65, 2.35 and 2.5 Å, and to H within 2.45, 2.2 and 2.25, and H to O within 1.3.", "film's_making": "The film is modelled by 8 cubic, periodic and stoichiometric cells of 171 atoms, with no surface and no hydrogen of their own. A learned potential cooled each from a melt, at 10 K/ps from 1,900 to 700 K, at no pressure. r²SCAN relaxed the cells to zero pressure, though a cube keeps a shear stress of about 1 GPa, and aged them: it put a vacancy (neutral, and +2) or a proton at each O, or a hydride beside each metal atom, relaxed, undid that and relaxed again, and kept any form that was over 0.04 eV lower with no O–O or metal–metal bond. A wider search can still find lower ones. A sputtered or ALD film isn't made so, and its structure may differ.", "known_errors": "An initial-state shift can have the wrong sign beside a defect: in our first 450 or so defects, r²SCAN's hole added 0.4 to 1.0 eV at a hydroxyl, and took 0.3 to 1.0 eV from a metal with trapped electrons, 0.2 ± 0.1 from a hydride's metal and 0.1 ± 0.2 from an O beside a vacancy. Beside a charged defect that was alone, with no free carriers, the shifts would be roughly 0.2 eV higher for each positive charge and lower for each negative one, which can be 100% of them, and that isn't added. The few drawn atoms leave the zero of the shifts with a hole unsure by about 0.04 eV, or 8% of a shift of 0.5 eV. In five defects' cells, a cutoff of 600 eV or four k-points moved r²SCAN's shifts by at most 0.01 eV, or 2% of their mean size. Between gases, such shifts were within about 5% of those of PySCF with all electrons, though each metal had only two or three gases. No larger cell was tried, and no second code has repeated a film.", "lab_check": "Against hydroxyls' measured O 1s shifts in eight crystalline hydroxides and oxyhydroxides, r²SCAN's were 14% (0.16 eV) off on average, mostly too small, which passes our bar of 25%. LAK's and HSE06's were 12% off. In amorphous InGaZnO₄, ZnGa₂O₄ and ZnAl₂O₄, seven separations of O 1s from a metal's line, less the same in that metal's own oxide, were 92% (0.23 eV) off in r²SCAN, which misses that bar, though the sources themselves scatter by 0.1 to 0.3 eV. The shifts of metal–metal bonds in GaSe and InSe had the right sign and were 33% too small, but are too few for a test. No shift at a vacancy or a hydride was checked.", "series": "XPS shifts: single H atoms in oxygen vacancies in amorphous In–Ga–Zn oxide (In:Ga:Zn = 1:2:1)", "cell": {"name": "cell 5, site 163", "atoms_with_no_defect": "In18 Ga36 Zn18 O99", "side_Å": 13.03, "film's_density_g/cm³": 5.66}, "charge": "+1", "hydrogen_is": "H on metal", "metals_about_the_vacant_site_in_the_perfect_film": "InGaZn", "atoms_within_4_Å_of_the_defect_or_described_below,_by_their_numbers_in_this_cell,_xyz_in_Å": "the vacant site: 0.05 0.27 -0.49; H 170: 0.00 0.00 0.00; Ga 42: -1.48 -0.61 -0.11; Zn 59: 0.42 2.57 -0.30; O 156: 1.88 1.74 -1.22; O 113: -1.92 -0.15 -1.94; In 12: 2.05 -0.14 -2.17; O 114: -1.45 -2.41 0.17; O 122: -2.62 0.06 1.23; Zn 61: 2.33 -1.85 0.62; Ga 25: -0.94 0.23 -3.52; O 111: 0.59 -0.82 -3.48; O 140: -0.46 2.94 1.33; O 100: 3.25 -0.04 0.62; Zn 62: 0.69 -0.31 3.38; O 145: 2.58 -1.98 -1.41; Zn 57: -0.66 -2.92 1.86; O 141: -0.37 2.01 -3.64; O 169: 2.19 -1.36 2.58; O 155: 1.42 1.44 3.04; O 105: -0.83 -1.59 3.21; O 86: -0.62 3.79 -1.51; Ga 26: 3.47 1.67 -0.01; Ga 46: -0.15 2.37 3.06", "about_this_form": ["The perfect film here is a lower form of the cell, to which the search for this defect led, though the drawn atoms are the first form's."], "atoms": [{"line": "O 1s of atom 156", "is": "the most changed O within 4 Å", "neighbours_(and_how_many_O_each_metal_has)": "Zn at 1.92 Å (3 O), Ga at 2.00 Å (4 O), Zn at 2.10 Å (5 O), In at 2.11 Å (4 O)", "from_the_defect_Å": 2.46, "in_the_perfect_film": "Ga at 1.90 Å (4 O), Zn at 2.00 Å (4 O), Zn at 2.01 Å (5 O), In at 2.18 Å (5 O)", "moved_from_there_Å": 0.31, "initial-state_shift_in_r²SCAN_eV": 0.91, "of_which_the_change_from_the_perfect_film_eV": 0.74, "shift_with_the_hole_eV": {"r²SCAN": 0.62, "LAK": 0.61, "HSE06": 0.65}}, {"line": "Ga 2p of atom 42", "is": "the nearest metal to an H on metal", "neighbours": "O at 1.82, 1.88 and 1.94 Å; H at 1.60 Å; nearest metal Zn at 3.15 Å", "from_the_defect_Å": 1.6, "in_the_perfect_film": "O at 1.82, 1.83, 1.90 and 1.94 Å; nearest metal Ga at 3.23 Å", "moved_from_there_Å": 0.17, "initial-state_shift_in_r²SCAN_eV": 0.36, "of_which_the_change_from_the_perfect_film_eV": 0.19, "shift_with_the_hole_eV": {"r²SCAN": 0.22, "LAK": 0.22, "HSE06": 0.21}}], "other_atoms_within_4_Å": {"columns": "the atom (and its neighbours), its distance from the defect in Å, its initial-state shift in r²SCAN, and the change in that from the perfect film, in eV", "rows": ["Zn 59 (3 O, was 4 O) 2.33 0.99 0.93", "O 113 (Ga3) 2.48 0.76 0.07", "In 12 (4 O, was 5 O) 2.64 0.83 0.63", "O 114 (Ga2Zn) 2.82 -0.19 -0.08", "O 122 (InGa2) 2.89 0.18 -0.04", "Zn 61 (5 O) 3.04 0.40 -0.32", "Ga 25 (4 O) 3.19 0.49 0.07", "O 111 (InGa2) 3.23 0.86 0.40", "O 140 (InGaZn) 3.26 0.19 0.23", "O 100 (Ga2Zn, was Ga2Zn2) 3.31 -0.35 -0.34", "Zn 62 (4 O) 3.46 -0.27 -0.10", "O 145 (InZn3) 3.51 0.93 0.38", "Zn 57 (4 O) 3.53 0.03 -0.03", "O 141 (Ga3) 3.62 0.43 -0.05", "O 169 (Ga2Zn2) 3.65 0.23 -0.33", "O 155 (GaZn2) 3.65 -0.55 -0.06", "O 105 (In2Zn2) 3.68 -0.15 -0.03", "O 86 (Ga2Zn) 3.72 0.18 0.04", "Ga 26 (4 O) 3.72 0.12 0.13", "Ga 46 (4 O) 3.87 -0.14 0.03"]}, "initial-state_shifts_in_r²SCAN_of_the_cell's_98_O": {"mean_change_from_the_perfect_film_of_the_13_within_4_Å_eV": 0.07, "greatest_eV": {"here": 0.93, "at_the_same_sites_in_the_perfect_film": 1.12}, "number_over_+0.8_eV": {"here": 5, "at_the_same_sites_in_the_perfect_film": 2}}, "rough_addition_to_the_shifts_beside_the_defect_if_it_were_alone,_with_no_background_or_free_carriers,_as_a_point_charge_in_the_film's_calculated_static_permittivity_eV": 0.21, "mean_seconds_for_one_hole_on_16_vCPUs,_with_the_last_two_starting_from_r²SCAN's_orbitals": {"the start in PBEsol": 383, "r²SCAN": 606, "LAK": 780, "HSE06": 3874}, "run_times": ["r²SCAN ground state, with core levels and field gradients, in VASP, 2 runs (171 atoms): 465 to 531 s each on 16 vCPUs (AMD EPYC, Intel Xeon).", "single points with a core hole in r²SCAN, then LAK, then HSE06, in VASP, 2 runs (171 atoms): 4,920 to 6,368 s each on 16 vCPUs (AMD EPYC, Intel Xeon).", "LAK ground state, with core levels and field gradients, in VASP (171 atoms): 709 s on 16 vCPUs (Intel Xeon).", "HSE06 ground state, with core levels and field gradients, in VASP (171 atoms): 4,587 s on 16 vCPUs (AMD EPYC)."]}